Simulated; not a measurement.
{"formula": "K2ThSeS2", "space_group": "C2/m", "property": "point defect", "of": {"defect": "Ba on K's site", "site": ["K", "2d", 0, 0.5, 0.5]}, "method": {"name": "HSE06 supercell at one k-point, with the atoms held where r²SCAN+rVV10 left them after a search in PBEsol, and corrected for its size", "program": "VASP 6.6.1, with our DFT code for the band gap and the permittivities, and pydefect 0.10.1 for the correction"}, "notes": ["Charges from +1 to −3 were calculated, in a supercell of 48 atoms whose images lie 11.7 Å apart. There, at one mean-value k-point, away from Γ, VASP relaxed 22 defect structures with PBEsol, and then, with r²SCAN+rVV10, the best at each charge that the defect held. A relaxation stops, often at its first step in the second functional, once it is predicted to gain under 4 meV more in the first or 8 meV in the second, and that gain is counted. One that runs out of steps may have up to 50 meV left. The size correction (after Kumagai and Oba) uses a static permittivity of 7.9 to 12.6 by axis. Of three sites it is on the one that is lowest at a charge of +1, by 0.13 and 0.18 eV in PBEsol. Its other charges were started only there, and on another site its levels may differ.", "Only the nearest neighbours are listed, so longer bonds may be left out.", "The remaining notes are on the crystal's structure and ground state.", "The gap in r²SCAN+rVV10 is typically 20 to 30% too narrow, by our tests."], "caution": "Some of these results are doubtful; see the notes after them.", "values": {"host_band_gap_eV": 3.66, "stable_charges": [1, 0], "further_charges_may_be_stable": true, "transition_levels": [{"charges": "+1/0", "above_valence_band_eV": null, "below_conduction_band_eV": null}]}, "structure": {"cell": {"a": 7.461, "b": 12.997, "c": 7.827, "beta": 109.2}, "sites": [["K", "2a", 0, 0, 0], ["K", "2d", 0, 0.5, 0.5], ["K", "4g", 0, 0.3378, 0], ["Th", "4h", 0, 0.1721, 0.5], ["Se", "4i", 0.2124, 0, 0.7196], ["S", "8j", 0.2424, 0.1845, 0.291]], "relaxed_in": "r²SCAN+rVV10", "starting_structure": "a calculated one, made by putting other elements into a structure from the Materials Project or the Crystallography Open Database and relaxing it with the learned potential PET-OMat"}, "ground_state": {"method": "r²SCAN+rVV10", "program": "our DFT code", "energy_above_hull_meV_per_atom": 6, "magnetic_order": "none"}, "notes_on_the_results": {"notes": ["VASP then ran HSE06 on three of the defect's structures and on the perfect cell, with the atoms held. Those are the states that were stable in r²SCAN or might become so, and the hybrid hasn't tested any other charge. The valence-band top is the perfect cell's highest level, moved by r²SCAN's step from its k-point to the true top, and the gap of 3.7 eV is HSE06's by our DFT code. These values leave out spin–orbit coupling, which narrows the ground state's gap by 0.06 eV.", "As the Fermi level rises through the gap, the defect's charge goes from +1 to 0. (+1/0) isn't settled: at a charge of 0, the study in r²SCAN, with self-interaction taken out, traps its electron, and the hybrid binds it less than that study does, and by under 0.6 eV if at all, on a structure from that study. It isn't known whether the defect can turn negative.", "Counting from the valence-band top, the study from r²SCAN+rVV10's energies, in the same gap, has (+1/0) at 3.19 eV. That study's energy at a charge of 0 isn't plain r²SCAN's, whose self-interaction tends to spread a carrier. The trapped electron's energy is taken from its orbital, as calculated in the same structure without that carrier. Not all of that study's levels are settled.", "At a charge of +1, it has 4 S at 3.15 Å and 2 Se at 3.18 Å, where K had 2 Se at 3.16 Å and 4 S at 3.17 Å.", "With self-interaction taken out, the study in r²SCAN traps an electron 0.47 eV from the conduction-band bottom, at a charge of 0. Methods can differ by half an eV or more on such a carrier, even on one structure.", "Much of the conduction-band bottom lies on Th, whose 5f levels r²SCAN+rVV10 misplaces, so the defect's levels are less sure than usual. At a charge of −1 the extra electrons spread widely from each of the search's usual starting structures that settled in PBEsol, whose conduction band lies too low. So four distorted starting structures were relaxed again at a k-point where that band lies 0.27 eV higher. None gave a settled structure with those electrons localised in the gap. A DX centre isn't ruled out.", "These further numbers aren't settled. A state at a charge of 0 isn't counted, since a carrier is bound less than in r²SCAN with its self-interaction taken out. If it is counted, then by HSE06's own states, at +1 and 0, (+1/0) lies 0.25 eV below the conduction-band bottom. The energy of so spread an electron depends on the cell. At its one k-point, the perfect crystal's lowest empty level lies 0.16 eV above the conduction-band bottom, and the electron gains up to 0.09 eV by exchange with itself.", "No starting structure put a second electron into the first one's distortion, so a state with two may lie lower than any here, which would deepen its level or add one.", "HSE06 often makes so wide a gap too narrow, by a few tenths of an eV or, in the widest, by over 2 eV, so levels may lie further from one edge or both than is given, and one just inside the true gap may be missed."], "on_the_method": {"known_error": "Twenty donors' levels were 0.13 eV from measured ones on average, but the eight deeper than 0.1 eV were 0.3 off and the worst 1.2."}}, "run_times": {"this_property": ["Our DFT code, r²SCAN single point, 2 runs (12 atoms): 9 s (3×3×3 k-mesh) and 28 s (108 k-points) on 4 vCPUs (Intel Xeon).", "Our DFT code, r²SCAN single point with band energies (12 atoms, 3×3×3 k-mesh, bands at 69 k-points): 14 s on 16 vCPUs (Intel Xeon).", "Our DFT code, r²SCAN single point with band energies, 2 runs (12 atoms): 16 s (3×3×3 k-mesh, bands at 10 k-points) and 23 s (4×4×4 k-mesh, bands at 4 k-points) on 4 vCPUs (Intel Xeon).", "Our DFT code, HSE06 single point with band energies (12 atoms, 20 k-points, bands at 1 k-point): 59 s on 16 vCPUs (Intel Xeon).", "Our DFT code, r²SCAN DFPT Γ-point phonons, permittivity and Born charges with their ground state (12 atoms, 3×3×3 k-mesh, further k-points of its own for the field's response): 19 s on 16 vCPUs (AMD EPYC).", "pydefect, finite-size charge corrections, 32 runs: 2 to 4 s each on 4 vCPUs, summing to 81 s.", "Its runs, timed or not, include those on the perfect crystal, and the semilocal search for the defect's structures."]}}